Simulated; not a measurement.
{"material": "amorphous SiO₂/largely crystalline HfO₂ with an oxide layer of 50% Ga and 50% Sr", "family": "dipole layers between amorphous silica and largely crystalline hafnia", "design": {"dopant": "Sr", "codopant": "Ga", "share": 50}, "added_cations_1e14_per_cm2": {"Ga": 3.63, "Sr": 3.63}, "method": "Learned potentials made this structure. NEP89 quenched the two films, and PET-MAD relaxed them, and then, with every mass set to 25 u, melted the middle of the stack at 5000 K, held it at 3200 K for 4.5 ps, cooled it to 1400 K in 9 ps and then to 100 K, and relaxed it. r²SCAN at 500 eV (PAW, Γ point, dipole correction) then relaxed it for up to 12 steps, towards 0.12 eV/Å. Atoms tagged 0 stayed where the potentials put them, and those tagged 2 moved as one body. The undoped stacks' and crystalline oxides' values were calculated beforehand in the DFT code, with the same PAW files. A threshold shift is the vacuum step of a blank, which is the same stack with a layer of HfO₂, less this stack's.", "check_against_measurements": "This method missed its check: for six elements, differences between mean shifts were 0.32 V off, where 0.25 was allowed and predicting no change gives 0.44. That supports a large change's direction, and not its size. The other quantities are unchecked. No measured shift was compared for Ga. Measured with Sr alone, in other stacks: the most negative of five caps of unknown dose (Kirsch et al., Applied Physics Letters, 2008), whose shifts were 0.25 to 0.6 V in size (Sivasubramani et al., VLSI Symposium 2007).", "limits": "There is no silicon channel, gate metal or fixed charge, and the layer was put at the interface by hand. The potentials have no explicit long-range electrostatics. PET-MAD's energies favour large dipoles more than r²SCAN's do, so it probably exaggerates differences between layers. The slab's free faces can set its gap. The melt's height is fixed by an assumed volume for each oxide, which the added thickness mostly repeats.", "note": "This is one small glass. Its step scatters from glass to glass by 0.6 to 1.2 V, depending on the layer, so only the mean of many is a prediction. A state's shares are as the DFT code divides it among the atoms, and another division would give other shares.", "zero_of_the_shifts": "The blank only adds HfO₂ to HfO₂, which should shift nothing, yet its vacuum step lies 0.26 ± 0.05 V from that of the stack with no layer, for an unknown cause. So the zero of these shifts is unsure by about that much, and those from the blank were mostly more negative than the measured ones.", "threshold_shift_of_all_cells_V": {"mean": -0.615, "standard_error": 0.08, "cells": 128, "mean_from_the_stack_with_no_layer": -0.35}, "r2SCAN": {"vacuum_step_hafnia_less_silica_eV": -1.9, "slab_gap_eV": 3.405, "highest_filled_state_shares": {"Si": 0.0, "O": 0.94, "Hf": 0.01, "Ga": 0.02, "Sr": 0.02}, "lowest_empty_state_shares": {"Si": 0.0, "O": 0.4, "Hf": 0.6, "Ga": 0.0, "Sr": 0.0}, "threshold_shift_V": -0.032, "largest_force_left_eV_per_angstrom": 0.067, "dopants": {"Ga": {"effective_coordination_number": 3.79, "oxygen_bond_angstrom": 1.849, "share_of_its_oxygens_on_Si": 0.21, "share_of_its_oxygens_on_Hf": 0.64}, "Sr": {"effective_coordination_number": 5.69, "oxygen_bond_angstrom": 2.557, "share_of_its_oxygens_on_Si": 0.38, "share_of_its_oxygens_on_Hf": 0.57}}, "Si_O_Si_bridges": 45, "oxygens_on_one_Si": 6, "O_O_bonds": 0}, "structure_from_the_learned_potentials": {"cell_angstrom": [10.5, 10.5, 29.0], "elements": "Si O O O O Si Si O O O Si O Si O O Si Si O Si Si O O O O O O O Si O O Si O O O O O O O Si O Si Si O O Si O Si O O O O Si O O O O Si O O O Si O O Si O O Si O O Si Si Si O Hf Hf O O O O O O O O Hf O Hf O O O O O Hf O Hf O Hf O O O O O Hf Hf O O Hf Hf O O O O O Hf Hf O O O O Hf Hf O O O O Hf Hf O O O O Hf Hf O O Hf Hf O Hf Hf O O O Hf O O Ga Sr Ga O Ga O O O O O Sr O O Sr Ga Sr O", "tags": "000001011011011100101010101100101100001101100101011011011110000110100100221222121111112221212121122121112212111222111122122112111222222112212211111111111111111111", "positions_angstrom": [[2.89, 8.423, 5.884], [7.888, 6.806, 6.232], [8.286, 2.009, 7.21], [9.665, 8.575, 5.736], [4.387, 8.602, 5.308], [8.056, 2.946, 14.581], [6.776, 9.222, 8.765], [4.191, 3.591, 9.715], [0.96, 4.936, 13.253], [8.072, 8.752, 7.901], [0.132, 9.676, 12.365], [0.25, 5.558, 10.586], [1.938, 3.24, 6.95], [7.253, 0.099, 9.481], [8.834, 6.537, 13.534], [9.186, 5.517, 10.083], [1.843, 8.073, 8.425], [3.144, 2.26, 6.471], [8.366, 7.41, 12.333], [1.388, 6.0, 6.425], [5.914, 2.056, 10.647], [4.971, 0.527, 5.718], [1.588, 8.872, 12.508], [1.742, 9.541, 5.526], [8.567, 4.108, 10.722], [8.966, 5.626, 8.42], [8.461, 6.757, 10.804], [9.004, 2.862, 11.67], [0.643, 9.047, 7.883], [0.4, 2.81, 6.646], [0.554, 1.29, 10.17], [2.182, 4.626, 6.188], [4.165, 8.463, 11.786], [9.078, 3.107, 13.282], [7.006, 9.18, 5.473], [5.868, 2.868, 6.163], [1.496, 6.551, 7.957], [10.315, 5.756, 6.128], [2.611, 8.061, 11.507], [6.102, 8.326, 9.934], [8.16, 8.385, 6.307], [6.885, 0.801, 10.894], [8.207, 1.469, 11.5], [10.125, 0.452, 6.256], [8.85, 5.644, 6.796], [2.17, 1.618, 10.162], [0.329, 9.528, 6.346], [2.17, 8.314, 9.965], [4.987, 1.571, 8.222], [0.007, 2.467, 11.176], [2.461, 6.495, 11.797], [9.874, 1.693, 7.227], [0.289, 10.409, 10.92], [6.112, 10.23, 11.806], [2.157, 7.042, 5.448], [6.754, 7.811, 12.434], [5.763, 8.664, 11.504], [2.223, 3.98, 11.249], [9.302, 8.786, 12.268], [5.635, 9.435, 7.638], [4.702, 1.822, 6.629], [6.578, 3.609, 8.524], [3.113, 8.473, 7.5], [1.368, 5.288, 11.767], [3.475, 1.474, 14.271], [1.97, 3.516, 8.535], [2.656, 3.177, 9.937], [10.328, 1.296, 8.712], [8.047, 4.34, 6.332], [5.455, 2.72, 9.277], [7.188, 3.207, 7.054], [5.518, 9.542, 6.025], [3.447, 2.093, 21.864], [10.447, 0.623, 23.257], [1.664, 7.301, 18.129], [6.943, 2.092, 21.869], [5.192, 4.58, 23.634], [5.198, 7.021, 23.685], [5.252, 8.668, 19.959], [5.199, 9.83, 23.63], [8.617, 9.803, 15.862], [6.342, 6.213, 18.611], [8.391, 6.759, 16.901], [3.289, 10.25, 19.42], [0.929, 0.681, 16.278], [0.067, 4.693, 19.464], [10.444, 4.621, 21.677], [10.441, 7.344, 21.872], [10.452, 9.872, 21.673], [6.658, 9.025, 17.817], [1.7, 9.827, 23.628], [5.06, 7.69, 18.043], [3.444, 4.621, 21.679], [3.22, 4.762, 19.643], [10.445, 2.095, 21.871], [7.151, 4.793, 19.68], [1.762, 8.782, 20.022], [3.445, 7.342, 21.874], [8.693, 4.58, 23.633], [10.454, 3.038, 18.085], [6.949, 7.34, 21.866], [1.705, 2.247, 17.324], [6.952, 5.537, 16.563], [8.528, 8.707, 19.959], [1.699, 1.768, 23.681], [3.448, 0.622, 23.255], [5.006, 2.354, 18.077], [8.691, 7.025, 23.692], [5.168, 3.086, 16.229], [3.39, 8.91, 17.913], [3.288, 3.599, 18.023], [3.451, 9.867, 21.674], [6.945, 5.874, 23.261], [8.693, 3.21, 22.159], [5.115, 0.786, 19.663], [5.411, 10.482, 15.549], [3.591, 6.299, 18.364], [0.358, 5.756, 17.788], [6.944, 0.625, 23.26], [8.695, 8.46, 22.157], [1.468, 0.715, 19.19], [1.693, 4.577, 23.633], [8.699, 9.833, 23.625], [5.232, 3.703, 19.865], [8.602, 2.297, 18.042], [1.694, 8.458, 22.157], [7.852, 4.426, 15.193], [8.846, 0.662, 19.218], [6.828, 1.153, 17.783], [5.193, 1.773, 23.687], [5.194, 3.212, 22.159], [5.198, 8.458, 22.158], [1.689, 7.019, 23.687], [6.946, 9.87, 21.676], [10.44, 5.873, 23.262], [6.831, 10.146, 19.503], [1.688, 3.463, 20.081], [1.696, 3.21, 22.157], [3.442, 5.872, 23.264], [10.427, 8.495, 18.177], [8.693, 1.773, 23.686], [6.946, 4.618, 21.678], [10.494, 9.942, 19.581], [8.898, 2.108, 15.785], [3.495, 1.082, 17.682], [9.881, 0.431, 15.337], [10.317, 5.916, 15.224], [5.136, 1.731, 14.869], [6.758, 2.158, 14.101], [8.892, 7.452, 18.524], [7.243, 3.849, 17.864], [8.662, 3.356, 19.963], [0.091, 0.244, 13.606], [1.97, 7.229, 16.188], [1.637, 3.457, 15.829], [2.982, 9.834, 15.483], [1.616, 5.998, 19.895], [5.37, 6.694, 16.234], [3.346, 5.144, 15.939], [6.961, 10.195, 16.357], [1.499, 2.531, 13.569], [8.857, 5.936, 19.637]]}, "structure_after_r2SCAN": {"cell_angstrom": [10.5, 10.5, 29.0], "elements": "Si O O O O Si Si O O O Si O Si O O Si Si O Si Si O O O O O O O Si O O Si O O O O O O O Si O Si Si O O Si O Si O O O O Si O O O O Si O O O Si O O Si O O Si O O Si Si Si O Hf Hf O O O O O O O O Hf O Hf O O O O O Hf O Hf O Hf O O O O O Hf Hf O O Hf Hf O O O O O Hf Hf O O O O Hf Hf O O O O Hf Hf O O O O Hf Hf O O Hf Hf O Hf Hf O O O Hf O O Ga Sr Ga O Ga O O O O O Sr O O Sr Ga Sr O", "tags": "000001011011011100101010101100101100001101100101011011011110000110100100221222121111112221212121122121112212111222111122122112111222222112212211111111111111111111", "positions_angstrom": [[2.89, 8.423, 5.884], [7.888, 6.806, 6.232], [8.286, 2.009, 7.21], [9.665, 8.575, 5.736], [4.387, 8.602, 5.308], [7.862, 2.758, 14.308], [6.776, 9.222, 8.765], [4.2, 3.577, 9.715], [1.095, 4.895, 13.239], [8.072, 8.752, 7.901], [0.113, 9.557, 12.241], [0.212, 5.522, 10.617], [1.938, 3.24, 6.95], [7.215, 0.107, 9.457], [8.792, 6.388, 13.368], [9.167, 5.461, 10.052], [1.843, 8.073, 8.425], [3.144, 2.26, 6.471], [8.321, 7.325, 12.23], [1.388, 6.0, 6.425], [5.929, 2.062, 10.658], [4.971, 0.527, 5.718], [1.564, 8.759, 12.479], [1.742, 9.541, 5.526], [8.579, 4.014, 10.607], [8.966, 5.626, 8.42], [8.363, 6.674, 10.714], [9.008, 2.773, 11.547], [0.643, 9.047, 7.883], [0.4, 2.81, 6.646], [0.598, 1.219, 10.122], [2.182, 4.626, 6.188], [4.159, 8.422, 11.794], [9.032, 3.027, 13.156], [7.006, 9.18, 5.473], [5.868, 2.868, 6.163], [1.496, 6.551, 7.957], [10.315, 5.756, 6.128], [2.626, 8.006, 11.47], [6.093, 8.316, 9.922], [8.16, 8.385, 6.307], [6.862, 0.778, 10.882], [8.254, 1.362, 11.402], [10.125, 0.452, 6.256], [8.85, 5.644, 6.796], [2.206, 1.56, 10.105], [0.329, 9.528, 6.346], [2.187, 8.327, 9.952], [4.987, 1.571, 8.222], [0.031, 2.387, 11.123], [2.502, 6.428, 11.668], [9.874, 1.693, 7.227], [0.346, 10.313, 10.825], [6.085, 10.206, 11.788], [2.157, 7.042, 5.448], [6.739, 7.777, 12.408], [5.749, 8.64, 11.489], [2.205, 3.91, 11.215], [9.295, 8.667, 12.111], [5.635, 9.435, 7.638], [4.702, 1.822, 6.629], [6.578, 3.609, 8.524], [3.113, 8.473, 7.5], [1.396, 5.24, 11.723], [3.323, 1.247, 13.82], [1.97, 3.516, 8.535], [2.675, 3.128, 9.907], [10.328, 1.296, 8.712], [8.047, 4.34, 6.332], [5.468, 2.712, 9.278], [7.188, 3.207, 7.054], [5.518, 9.542, 6.025], [3.156, 1.841, 21.472], [10.155, 0.37, 22.865], [1.403, 7.079, 17.803], [6.651, 1.84, 21.476], [4.9, 4.328, 23.242], [4.906, 6.769, 23.293], [4.941, 8.442, 19.57], [4.907, 9.577, 23.238], [8.394, 9.605, 15.534], [6.025, 5.989, 18.234], [8.098, 6.543, 16.551], [3.048, 10.008, 19.06], [0.673, 0.459, 16.13], [-0.227, 4.472, 19.115], [10.152, 4.368, 21.285], [10.15, 7.092, 21.48], [10.16, 9.619, 21.281], [6.386, 8.789, 17.44], [1.408, 9.574, 23.236], [4.76, 7.478, 17.64], [3.153, 4.369, 21.286], [2.96, 4.532, 19.258], [10.153, 1.843, 21.479], [6.848, 4.576, 19.3], [1.49, 8.525, 19.632], [3.153, 7.089, 21.482], [8.401, 4.328, 23.24], [10.139, 2.838, 17.764], [6.658, 7.087, 21.474], [1.442, 2.06, 17.131], [6.653, 5.346, 16.216], [8.251, 8.458, 19.585], [1.407, 1.516, 23.288], [3.156, 0.37, 22.863], [4.749, 2.129, 17.688], [8.399, 6.772, 23.3], [4.927, 2.804, 15.83], [3.112, 8.707, 17.516], [3.071, 3.409, 17.621], [3.159, 9.614, 21.281], [6.654, 5.622, 22.869], [8.402, 2.958, 21.767], [4.862, 0.558, 19.296], [5.191, 10.254, 15.155], [3.32, 6.101, 18.037], [0.039, 5.572, 17.485], [6.652, 0.372, 22.868], [8.403, 8.208, 21.764], [1.226, 0.488, 18.919], [1.401, 4.324, 23.241], [8.407, 9.581, 23.233], [4.949, 3.464, 19.498], [8.307, 2.078, 17.722], [1.403, 8.205, 21.764], [7.561, 4.227, 14.877], [8.572, 0.42, 18.865], [6.561, 0.912, 17.421], [4.901, 1.521, 23.295], [4.902, 2.96, 21.767], [4.906, 8.206, 21.766], [1.397, 6.766, 23.294], [6.654, 9.618, 21.284], [10.149, 5.62, 22.87], [6.562, 9.908, 19.123], [1.428, 3.206, 19.652], [1.404, 2.958, 21.765], [3.15, 5.62, 22.872], [10.157, 8.279, 17.8], [8.401, 1.52, 23.294], [6.654, 4.365, 21.286], [10.232, 9.722, 19.196], [8.641, 1.911, 15.53], [3.226, 0.864, 17.35], [9.673, 0.258, 15.123], [10.099, 5.566, 15.046], [4.973, 1.494, 14.449], [6.622, 1.951, 13.716], [8.639, 7.22, 18.156], [6.946, 3.627, 17.496], [8.34, 3.118, 19.606], [0.016, 0.126, 13.461], [1.708, 6.972, 15.873], [1.34, 3.208, 15.588], [2.722, 9.678, 15.116], [1.344, 5.746, 19.549], [5.074, 6.487, 15.847], [3.037, 4.937, 15.457], [6.722, 9.961, 15.99], [1.374, 2.383, 13.355], [8.551, 5.707, 19.28]]}, "run_times": ["melt and quench of 2 cells with the learned potential PET-MAD, 64 runs (162 atoms): 2,303 to 5,479 s each on 4 vCPUs (AMD EPYC, Intel Xeon).", "r²SCAN relaxation, 128 runs (162 atoms): 106 to 926 s each on 16 vCPUs (AMD EPYC, Intel Xeon).", "HSE06 single point, 4 runs (162 atoms): 407 to 569 s each on 16 vCPUs (AMD EPYC)."]}